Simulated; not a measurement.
{"formula": "InBi3", "space_group": "C222", "property": "relaxed structure and formation energy", "method": {"name": "r²SCAN+rVV10", "program": "dft"}, "notes": ["A learned potential took the relaxation's first steps, and DFT finished it. No distortion of lower symmetry was looked for, except any that an order of spins or orbitals brings, so the crystal may be unstable against one.", "The values with spin–orbit coupling rest on a further run, with no atom moved. All the others leave it out.", "The hull is built from a list of measured and predicted phases of these elements, in the same method. Most of those were relaxed by a learned potential and then loosely by DFT, which in a few left the potential's cell as it was.", "Without spin–orbit coupling, which lowers free atoms of Tl, Pb, Bi and Po, the cohesive energy is too high.", "The states at the Fermi level are averaged over about 0.1 eV.", "A label such as Bi1 counts that element's sites, in the structure's order.", "The formation energy is relative to fcc In and rhombohedral Bi.", "The relaxed crystal is itself among the listed phases, one from the Materials Project."], "structure": {"cell": {"a": 3.298, "b": 8.706, "c": 8.69}, "sites": [["In", "2a", 0, 0, 0], ["Bi", "2c", 0.5, 0, 0.5], ["Bi", "4k", 0.25, 0.25, 0.2387]], "relaxed_in": "r²SCAN+rVV10", "before_relaxation": {"source": "a calculated one from the Alexandria database", "space_group": "C222", "cell": {"a": 3.333, "b": 8.913, "c": 8.748}, "sites": [["In", "2a", 0, 0, 0], ["Bi", "2c", 0.5, 0, 0.5], ["Bi", "4k", 0.25, 0.25, 0.2424]]}}, "values": {"formation_energy_eV_per_atom": 0.048, "energy_above_hull_meV_per_atom": 68, "cohesive_energy_eV_per_atom": 2.52, "band_gap_eV": 0.0, "states_at_fermi_level_per_eV_per_atom": 0.47, "unenhanced_sommerfeld_coefficient_mJ_per_K2_per_mol_of_atoms": 1.1, "density_g_per_cm3": 9.87, "volume_Å3_per_atom": 31.18, "magnetic_order": "none", "formation_energy_with_spin_orbit_eV_per_atom": 0.047, "band_gap_with_spin_orbit_eV": 0.0, "states_at_fermi_level_with_spin_orbit_per_eV_per_atom": 0.48, "dimensions_of_bonding": 3, "is_polar": false, "nearest_neighbours_Å": {"In–Bi": 3.12, "Bi–Bi": 3.25}, "neighbours": {"In": "4 Bi at 3.12 Å and 2 In at 3.30 Å", "Bi1": "6 Bi (4 at 3.25 and 2 at 3.30 Å)", "Bi2": "2 In at 3.12 Å and 4 Bi (2 at 3.25 and 2 at 3.30 Å)"}, "lowest_mixture_of_other_formulas": [{"formula": "InBi", "space_group": "F-43m", "share_of_atoms": 0.5, "formation_energy_eV_per_atom": -0.04, "structure_is_from": "the Materials Project"}, {"formula": "Bi", "share_of_atoms": 0.5}], "energy_above_that_mixture_meV_per_atom": 68}, "notes_on_the_results": {"notes": ["The InBi in the mixture lies 13 meV per atom below a measured form, which is in space group P4/nmm (COD 9008957).", "Another structure of this formula, one built by analogy with a form of InP₃, in space group R-3m, lies 4 meV per atom below the crystal, which counts as a tie, and its volume is about 4% larger.", "No moments survive from a start with parallel spins."], "on_the_method": {"known_error": "On compounds with a large volume per atom in our tests, it missed measured formation enthalpies by 0.06 eV per atom and volumes by 1.7% on average. Its competing phases and elements may have used any of our builds. Put on one zero, their energies agreed within 0.13 meV per atom in nine of ten, but about one magnetic run in fifty ended in another state."}}, "run_times": {"relaxation_and_ground_state": ["The learned potential PET-MAD, first guess at the structure, which DFT may not use (4 atoms): 16 s on 4 vCPUs (AMD EPYC).", "r²SCAN+rVV10 single point, 3 runs (4 atoms): from 8 s (288 k-points, light settings) to 14 s (288 k-points, spin-polarised, light settings) on 4 vCPUs (AMD EPYC), summing to 31 s.", "r²SCAN+rVV10 relaxation (4 atoms, 324 k-points, 5 steps): 20 s on 4 vCPUs (AMD EPYC).", "r²SCAN+rVV10 relaxation (4 atoms, 1,600 k-points, 5 steps): 20 s on 16 vCPUs (AMD EPYC).", "r²SCAN+rVV10 single point with band energies (4 atoms, 384 k-points, bands at 301 k-points): 9 s on 16 vCPUs (AMD EPYC).", "r²SCAN+rVV10 single point with density of states (4 atoms, 1,500 k-points): 17 s on 16 vCPUs (AMD EPYC).", "r²SCAN+rVV10+SOC single point with density of states (4 atoms, 1,500 k-points): 27 s on 16 vCPUs (AMD EPYC).", "Together these used 24 vCPU-minutes."]}}